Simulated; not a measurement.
{"step": "MoO2Cl2* + H* → MoO2Cl* + HCl*", "covered_by": "H*, 12 in the cell, or 10.8 a nm²", "face": "Mo(321)", "about": "Part of a network of reactions for the thermal atomic layer deposition of Mo on itself. The slab was cut from the crystal at rev-vdW-DF2's lattice (a = 3.149 Å), and is 8.2 Å thick, with its lowest 45% of atoms held. It has narrow (110) terraces, between close-packed steps. In rev-vdW-DF2's tests of this slab with Cl, CO and an adatom, a finer k-mesh than the energies' moved an energy of adsorption by up to 0.02 eV (0.9%), a wider cell (where the site was the same) by 0.010 eV (0.5%), and more held layers by 0.007 eV (0.4%), where the percentages are of those energies' mean size.", "method": "Plane-wave PAW DFT in our DFT code. rev-vdW-DF2 made the structures and vibrations, from starts that learned potentials proposed, and r²SCAN+rVV10, optB88-vdW and RPBE are single points on those structures. optB88-vdW is close kin to rev-vdW-DF2, so their agreement shows little. RPBE has no dispersion, so it binds large fragments too weakly, to the slab and to each other. A star marks what is adsorbed. Energies are electronic, with no zero-point energy unless they say so. PET-MAD ran with D3 dispersion. The slab is Mo66, with its lowest 30 atoms held, in a cell of 1.11 nm² by 25 Å, with a dipole correction. Its k-mesh is 2×2 shifted for structures and 3×3 for energies, which are extrapolated from a Gaussian smearing of 0.2 eV. Each energy had a search for lower electronic states. rev-vdW-DF2's also tested for a magnet, and the other methods have spin only where it found one. In a bond or a structure the slab's atoms are marked (s) and the layer's (l), and z is from the slab's highest atom under the layer alone. Atoms count as bonded within 1.22 times the sum of their covalent radii plus 0.1 Å, and hollows of different stacking aren't told apart. Wavenumbers are with the slab held still, so by the reduced mass the stretch of a bond to one of its atoms is too low, by up to about half where that atom is much the lighter. The layer is held still too, so the stretch of a heavy atom's bond to one of its light atoms can be several times too low. The layer's copies are spectators, and whatever the equation names is added to them. Every structure has that same count, which stay whole on the slab but are arranged anew, and its energy is taken against the layer alone, as its own search arranged it, which needn't be the lowest way. What is added can squeeze the spectators into the rest of a small cell, which can cost more than on a wide face at this coverage. Only a metal atom that is added, bare or in a complex, may bond to spectators, and not if one of its ligands is their like. Any other bond to one counts as another species, and so as another step. Whether such a layer would form, or last at a process's temperature, isn't tested here. Each reactant and product is at its lowest found, in a cell of its own with the whole layer. But MoO2Cl2* was sought by landing the free molecule, so a lower form may lie behind a barrier. A path may pass through such a form, and the values still count from the given one.", "the_layer_alone_in_rev-vdW-DF2": {"copies_by_their_bonds": {"H to 3 Mo": 6, "H to 2 Mo": 6}}, "search": "The learned potential PET-MAD began 18 scans and 40 guesses with the bonds half made, tried tops in 48 further arrangements of the spectators, and refined the lowest. DFT tried 3 of its lowest paths, and a lower one may exist. Moves between sites, of the spectators too, are taken to be faster than the step.", "known_errors": ["Against 15 barriers of small molecules on Ru, Rh, Ir and NiAl, derived from measurements (three are those of functionals that match molecular beams, one of them RPBE), the mean absolute error was 0.41 eV (46% of the mean size) in rev-vdW-DF2, 0.50 (55%) in r²SCAN+rVV10, 0.35 (39%) in optB88-vdW and 0.16 (18%) in RPBE. On average rev-vdW-DF2 put the 7 from the gas 0.56 eV (77%) too low, the 5 splittings on the surface 0.29 eV (31%) too low and the 3 recombinations 0.28 eV (22%) too high. In rev-vdW-DF2, 29 differences between them of over 0.2 eV (0.87 on average) were 58% off, and 86% had the right sign. So rev-vdW-DF2 missed our pass mark (0.2 eV and 25%, with differences under 50% off and 85% right in sign). RPBE met it. Trends between faces are barely tested. No measured case had a halogen, a precursor or a large ligand, or was on Mo or a silicide.", "In all 26 whole reactions that were checked against tabulated enthalpies (of metal halides, carbonyls and RuO₄), all four methods put the way from the gaseous precursor to the film too far uphill, by a mean 1.6 to 1.9 eV a molecule (47% to 57% of the mean size). Their spread doesn't show this error, and how it's shared among the steps is unknown.", "That check is of clean faces. Among spectators only two values were checked, water's binding among O on Ru and CO's barrier to burning among O on Rh (with 0.44 of a layer, against the measured 0.5), and the mean absolute error was 0.18 eV (20% of the mean size) in rev-vdW-DF2, 0.33 (37%) in r²SCAN+rVV10, 0.18 (21%) in optB88-vdW and 0.27 (30%) in RPBE. These are too few for a pass.", "A lower arrangement may exist. A fragment that is no step's reactant has seldom had such a start.", "Of 161 random states and tops on covered faces, a search twice as long from another seed found one lower by over 0.1 eV for 29 (18%), by 1.12 eV at most, and only a higher one for 25. It found one for 1 of the 2 that had none.", "In 14 random cases with no spin in the narrower cells, VASP's r²SCAN+rVV10 gave the saddles' heights over their two ends within 0.008 eV of this program's on average (1.0% of their mean size), and 0.04 eV at worst."], "outcome": "On the lowest proposed path DFT couldn't converge this step's saddle, so the barrier is only an estimate, which may be too high or too low. The top is no stationary point: DFT relaxed it with its reacting coordinates held where PET-MAD's path was highest, and with springs on any other bond within the adsorbate that was about to part. Its distances from the slab were held too, as a first relaxation slid away from that point or was otherwise unsound. ", "in_rev-vdW-DF2": {"apart": {"MoO2Cl2*": "Mo to 6 Mo; Cl to 1 Mo (×2); O to 2 Mo; O to 3 Mo", "H*": "H to 3 Mo"}, "at_the_top": {"bonds_to_the_slab_Å": {"Mo1–Mo(s)": [2.45, 2.49, 2.76, 2.83, 3.3], "Cl3–Mo(s)": [2.59, 2.73], "O4–Mo(s)": [2.02, 2.11], "O5–Mo(s)": [2.03, 2.12, 2.25]}, "own_bonds_Å": {"Mo1–Cl3": 2.58, "Mo1–O4": 2.0, "Mo1–O5": 2.03, "Cl2–H6": 1.32}, "bader_charge_e": -1.93, "bader_charges_e": {"Mo1": 0.84, "Cl2": -0.29, "Cl3": -0.58, "O4": -1.06, "O5": -1.13, "H6": 0.3}, "work_function_eV": {"the_layer_alone": 5.1, "with_it": 4.73}, "to_the_nearest_spectators_Å": ["H6–H(l) 2.06", "O5–H(l) 2.71", "O5–H(l) 2.76"]}}, "notes": ["The clean face's top is no saddle."], "doubts": ["Some of these results are doubtful; see the notes after them."], "notes_on_the_results": {"doubts": ["MoO2Cl2* has a pose 0.28 eV lower in rev-vdW-DF2 that counts as broken, though its Mo–Cl distance is only 3.29 Å, so its energy depends on where a bond is taken to end.", "In rev-vdW-DF2 2 of 5 starts of MoO2Cl2* didn't stay as they were. The lowest of those became MoO2Cl* + Cl*, 0.28 eV below the given state, which may be short-lived.", "On PET-MAD 12 of 56 starts of MoO2Cl2* broke up, so it may split where it reaches the slab, as most of those starts put it in a ready hole in the layer. Its state is only the lowest that stayed whole.", "In rev-vdW-DF2 2 of 5 starts of MoO2Cl2* on the clean face didn't stay as they were. The lowest of those became MoO2Cl* + Cl*, 0.04 eV above the given state, which may be short-lived.", "On PET-MAD 71 of 112 starts of MoO2Cl2* on the clean face broke up, so it may split as it lands. Its state is only the lowest that stayed whole."]}, "run_times": ["a search for a fragment's layers with the learned potential PET-MAD (92 atoms): 1,230 s on 16 vCPUs (AMD EPYC).", "anneals by molecular dynamics, and relaxations with a learned potential, and not DFT (78 atoms): 112 s on one shared H100.", "relaxations with a learned potential, and not DFT (78 atoms): 1 s on one shared H100.", "rev-vdW-DF2 relaxation of a slab in our DFT code, 5 runs (78 atoms): 66 to 167 s each on 16 vCPUs (AMD EPYC).", "rev-vdW-DF2 single point on a slab in our DFT code, with a search for lower electronic states, 4 runs (78 to 84 atoms): 27 to 575 s each on 16 vCPUs (AMD EPYC).", "a search for a fragment's poses with the learned potential PET-MAD (71 atoms): 1,228 s on 16 vCPUs (AMD EPYC).", "a search for a step's saddles with the learned potential PET-MAD, 2 runs (72 to 84 atoms): 976 to 1,456 s each on 16 vCPUs (AMD EPYC).", "a search for a fragment's poses among spectators with the learned potential PET-MAD (83 atoms): 750 s on 16 vCPUs (AMD EPYC).", "rev-vdW-DF2 search for a saddle and its ends in our DFT code, with the learned potential PET-MAD choosing the steps, 2 runs (84 atoms): 4,168 to 4,891 s each on 16 vCPUs (AMD EPYC, Intel Xeon).", "r²SCAN+rVV10 single point on a slab in our DFT code, with a search for lower electronic states, 2 runs (78 to 84 atoms): 158 to 513 s each on 16 vCPUs (AMD EPYC, Intel Xeon).", "optB88-vdW single point on a slab in our DFT code, with a search for lower electronic states, 2 runs (78 to 84 atoms): 53 to 82 s each on 16 vCPUs (AMD EPYC).", "RPBE single point on a slab in our DFT code, with a search for lower electronic states, 2 runs (78 to 84 atoms): 73 to 95 s each on 16 vCPUs (AMD EPYC, Intel Xeon).", "rev-vdW-DF2 relaxation of a held top in our DFT code, with the learned potential PET-MAD choosing the steps (84 atoms): 114 s on 16 vCPUs (AMD EPYC).", "rev-vdW-DF2 force constants of an adsorbate by finite differences in our DFT code (84 atoms): 813 s on 16 vCPUs (Intel Xeon)."]}